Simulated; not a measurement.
{"formula": "Ba(BrO3)2", "space_group": "C2/c", "property": "electric field gradients and quadrupole couplings", "method": {"name": "r²SCAN", "program": "dft", "known_error": "In our tests on 74 crystals, 83 quadrupole couplings of various elements lay typically 10% from the measured ones, and within 25% four times in five, though small ones can be far off."}, "notes": ["The gradients are for atoms at rest. Vzz is the tensor's principal value of largest size. A coupling is the size of eQVzz/h, for the isotope's tabulated quadrupole moment Q (Stone, IAEA, INDC(NDS)-0833, 2021). A site's number counts its element's sites in the structure's order.", "The remaining notes are on the crystal's structure and ground state.", "The gap in r²SCAN is typically 20 to 30% too narrow, by our tests."], "values": {"sites": {"Ba": {"Vzz_1e21_V_per_m2": 6.57, "asymmetry": 0.72, "isotope": "137Ba", "quadrupole_coupling_size_MHz": 37.5, "highest_NQR_line_MHz": 20.3}, "Br": {"Vzz_1e21_V_per_m2": -46.0, "asymmetry": 0.02, "Vzz_axis": "at 64° to its shortest bond (to O)", "isotope": "79Br", "quadrupole_coupling_size_MHz": 343, "highest_NQR_line_MHz": 172}, "O1": {"Vzz_1e21_V_per_m2": 19.2, "asymmetry": 0.11, "isotope": "17O", "quadrupole_coupling_size_MHz": 11.9, "highest_NQR_line_MHz": 3.57}, "O2": {"Vzz_1e21_V_per_m2": 19.4, "asymmetry": 0.07, "isotope": "17O", "quadrupole_coupling_size_MHz": 12.0, "highest_NQR_line_MHz": 3.6}, "O3": {"Vzz_1e21_V_per_m2": 19.3, "asymmetry": 0.07, "isotope": "17O", "quadrupole_coupling_size_MHz": 12.0, "highest_NQR_line_MHz": 3.59}}}, "structure": {"cell": {"a": 12.352, "b": 7.994, "c": 8.582, "beta": 129.47}, "sites": [["Ba", "4e", 0, 0.1473, 0.25], ["Br", "8f", 0.1908, 0.4864, 0.6863], ["O", "8f", 0.0975, 0.3397, 0.087], ["O", "8f", 0.1435, 0.052, 0.6505], ["O", "8f", 0.1894, 0.4055, 0.5059]], "relaxed_in": "r²SCAN", "starting_structure": "a measured one from the Crystallography Open Database"}, "ground_state": {"method": "r²SCAN", "program": "dft", "energy_above_hull_meV_per_atom": 119, "magnetic_order": "none"}, "notes_on_the_results": {"notes": ["Among the atoms of Br, Vzz lies along 2 different directions.", "By Löwdin's projections, Br's p orbital along the axis of Vzz holds 1.35 electrons, and the two across it 0.95 each on average. These counts move charge from anions to cations, so they compare only between sites with like neighbours, and to about 0.03 electron. In our tests such counts followed large changes of a gradient, but not always those of about 10%."]}, "run_times": {"this_property": ["r²SCAN single point with electric field gradients (18 atoms, 5×5×5 k-mesh): 9 s on 16 vCPUs (AMD EPYC).", "r²SCAN single point (18 atoms, 5×5×5 k-mesh): 16 s on 16 vCPUs (AMD EPYC).", "Together these used 6.7 vCPU-minutes."]}}